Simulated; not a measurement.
{"formula": "Sc2Pd9Sb", "space_group": "P4/mmm", "property": "relaxed structure and formation energy", "method": {"name": "r²SCAN", "program": "dft", "known_error": "On alloys and other crystals with few anions or none in our tests, it missed measured formation enthalpies by 0.05 eV per atom and volumes by 1.5% on average. Its competing phases and elements may have used any of our builds. Put on one zero, their energies agreed within 0.13 meV per atom in nine of ten, but about one magnetic run in fifty ended in another state."}, "notes": ["A learned potential took the relaxation's first steps, and DFT finished it. No distortion of lower symmetry was looked for, except any that an order of spins or orbitals brings, so the crystal may be unstable against one.", "The values with spin–orbit coupling rest on a further run, with no atom moved. All the others leave it out.", "The hull is built from a list of measured and predicted phases of these elements, in the same method. Most of those were relaxed by a learned potential and then loosely by DFT, which in a few left the potential's cell as it was.", "In our tests the cohesive energies of 22 transition metals missed by 0.4 eV per atom on average, and a compound carries its elements' errors in proportion.", "The states at the Fermi level are averaged over about 0.1 eV.", "A label such as Pd1 counts that element's sites, in the structure's order.", "The formation energy is relative to hcp Sc (ferromagnetic in r²SCAN, unlike the real metal; the moments lower that metal by about 40 meV per Sc atom), fcc Pd (ferromagnetic in r²SCAN, unlike the real metal; the moments lower that metal by about 10 meV per Pd atom) and rhombohedral Sb.", "Our list of phases has no other structure of this formula, so none was compared."], "values": {"formation_energy_eV_per_atom": -0.717, "energy_above_hull_meV_per_atom": 3, "cohesive_energy_eV_per_atom": 4.68, "band_gap_eV": 0.0, "states_at_fermi_level_per_eV_per_atom": 0.19, "unenhanced_sommerfeld_coefficient_mJ_per_K2_per_mol_of_atoms": 0.45, "density_g_per_cm3": 10.21, "volume_Å3_per_atom": 15.85, "magnetic_order": "none", "formation_energy_with_spin_orbit_eV_per_atom": -0.712, "band_gap_with_spin_orbit_eV": 0.0, "states_at_fermi_level_with_spin_orbit_per_eV_per_atom": 0.19, "dimensions_of_bonding": 3, "is_polar": false, "nearest_neighbours_Å": {"Sc–Pd": 2.78, "Pd–Pd": 2.8, "Pd–Sb": 2.82}, "neighbours": {"Sc": "12 Pd (4 at 2.78, 4 at 2.82 and 4 at 2.85 Å) [cuboctahedron]", "Pd1": "4 Sb at 2.82 Å and 8 Pd at 2.83 Å [cuboctahedron]", "Pd2": "4 Sc at 2.78 Å and 8 Pd (4 at 2.82 and 4 at 2.83 Å) [cuboctahedron]", "Pd3": "8 Pd (4 at 2.80 and 4 at 2.83 Å) and 4 Sc at 2.82 Å [cuboctahedron]", "Pd4": "8 Pd (2 at 2.80, 4 at 2.82 and 2 at 2.83 Å), 2 Sb at 2.83 Å and 2 Sc at 2.85 Å [cuboctahedron]", "Sb": "12 Pd (4 at 2.82 and 8 at 2.83 Å) [cuboctahedron]"}, "shortest_distances_of_other_pairs_Å": {"Sc–Sc": 3.88, "Sb–Sb": 3.99}, "lowest_mixture_of_other_formulas": [{"formula": "ScPd3", "space_group": "Pm-3m", "share_of_atoms": 0.667, "formation_energy_eV_per_atom": -0.867, "structure_is_from": "the Materials Project"}, {"formula": "Pd20Sb7", "space_group": "R-3", "share_of_atoms": 0.3, "formation_energy_eV_per_atom": -0.439, "structure_is_from": "the Materials Project"}, {"formula": "Pd5Sb", "space_group": "C2/m", "share_of_atoms": 0.033, "formation_energy_eV_per_atom": -0.315, "structure_is_by_analogy": true}], "energy_above_that_mixture_meV_per_atom": 3}, "structure": {"cell": {"a": 3.99, "c": 11.944}, "sites": [["Sc", "2g", 0, 0, 0.3378], ["Pd", "1c", 0.5, 0.5, 0], ["Pd", "2e", 0, 0.5, 0.5], ["Pd", "2h", 0.5, 0.5, 0.3322], ["Pd", "4i", 0, 0.5, 0.1675], ["Sb", "1a", 0, 0, 0]], "relaxed_in": "r²SCAN", "before_relaxation": {"source": "a calculated one from the Alexandria database", "space_group": "P4/mmm", "cell": {"a": 4.021, "c": 12.071}, "sites": [["Sc", "2g", 0, 0, 0.338], ["Pd", "1c", 0.5, 0.5, 0], ["Pd", "2e", 0, 0.5, 0.5], ["Pd", "2h", 0.5, 0.5, 0.3322], ["Pd", "4i", 0, 0.5, 0.1676], ["Sb", "1a", 0, 0, 0]]}}, "notes_on_the_results": {"notes": ["The relaxed crystal is itself among the listed phases, one from Alexandria.", "No lower state came from starting with parallel spins."]}, "run_times": {"relaxation_and_ground_state": ["The learned potential PET-MAD, first guess at the structure, which DFT may not use (12 atoms): 17 s on 4 vCPUs (AMD EPYC).", "r²SCAN single point, 5 runs (12 atoms): from 12 s (50 k-points, spin-polarised) to 25 s (486 k-points) on 4 vCPUs (AMD EPYC), summing to 90 s.", "r²SCAN relaxation (12 atoms, 196 k-points, 4 steps): 8 s on 16 vCPUs (AMD EPYC).", "r²SCAN single point with band energies (12 atoms, 256 k-points, bands at 126 k-points): 13 s on 16 vCPUs (AMD EPYC).", "r²SCAN single point with density of states (12 atoms, 150 k-points, 1,200-point k-mesh for the density of states): 14 s on 16 vCPUs (AMD EPYC).", "r²SCAN+SOC single point with density of states (12 atoms, 150 k-points, 1,200-point k-mesh for the density of states): 30 s on 16 vCPUs (AMD EPYC).", "Together these used 24 vCPU-minutes."]}}